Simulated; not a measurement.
{"formula": "CsMnInTe3", "space_group": "C2/c", "property": "relaxed structure and formation energy", "method": {"name": "r²SCAN+rVV10", "program": "dft"}, "notes": ["A learned potential took the relaxation's first steps, and DFT finished it. No distortion of lower symmetry was looked for, except any that an order of spins or orbitals brings, so the crystal may be unstable against one.", "The values with spin–orbit coupling rest on a further run, with no atom moved and the spins started along c. All the others leave it out.", "The hull is built from a list of measured and predicted phases of these elements, in the same method. Most of those were relaxed by a learned potential and then loosely by DFT, which in a few left the potential's cell as it was.", "In our tests the cohesive energies of 22 transition metals missed by 0.4 eV per atom on average, and a compound carries its elements' errors in proportion.", "A label such as Cs1 counts that element's sites, in the structure's order.", "Our list of phases has no other structure of this formula, so none was compared.", "Without a U, the gap in r²SCAN+rVV10 of a compound with moments on an open d shell can be several times too narrow.", "With spin–orbit coupling a gap in r²SCAN+rVV10 is usually too narrow, so it needn't be nearer the real one than the gap without.", "r²SCAN+rVV10 can choose the wrong magnetic order, or give one to a crystal that really has none."], "caution": "Some of these results are doubtful; see the notes after them.", "values": {"formation_energy_eV_per_atom": -0.8, "energy_above_hull_meV_per_atom": 3, "cohesive_energy_eV_per_atom": 3.2, "band_gap_eV": 1.77, "gap_is_direct": true, "least_direct_gap_eV": 1.77, "density_g_per_cm3": 4.91, "volume_Å3_per_atom": 38.67, "magnetic_order": "antiferromagnetic", "kind_of_order_is_decided_in_this_method": true, "net_moment_μB_per_formula_unit": 0.0, "formation_energy_with_spin_orbit_eV_per_atom": -0.794, "band_gap_with_spin_orbit_eV": 1.59, "dimensions_of_bonding": 3, "is_polar": false, "nearest_neighbours_Å": {"Mn–Te": 2.71, "In–Te": 2.79, "Cs–Te": 3.83}, "neighbours": {"Cs1 and Cs2": "8 Te (6 at 3.83 to 3.91 and 2 at 4.44 Å) and 2 Cs at 4.39 Å", "Mn1, Mn2 and Mn3": "4 Te at 2.71 to 2.73 Å [MnTe₄ tetrahedron, angles 103 to 117°]", "In1 and In2": "4 Te at 2.79 to 2.80 Å [InTe₄ tetrahedron, angles 103 to 117°]", "Te1 and Te6": "2 In at 2.80 Å (103° apart) and 4 Cs (2 at 3.83 and 2 at 4.44 Å)", "Te2, Te3, Te4 and Te5": "2 Mn at 2.71 to 2.73 Å, 1 In at 2.79 Å and 2 Cs at 3.90 to 3.91 Å"}, "lowest_mixture_of_other_formulas": [{"formula": "CsInTe2", "space_group": "I4/mcm", "share_of_atoms": 0.667, "formation_energy_eV_per_atom": -0.921, "structure_is_by_analogy": true}, {"formula": "MnTe", "space_group": "P4/nmm", "share_of_atoms": 0.333, "formation_energy_eV_per_atom": -0.568, "structure_is_from": "our own calculations"}], "energy_above_that_mixture_meV_per_atom": 3}, "measured": ["Measured at an unlisted temperature: a = 12.395 Å, b = 12.400 Å, c = 24.318 Å and β = 97.31° (Lin et al., Inorganic Chemistry, 2013; COD 4336327). The relaxed volume is 0.1% larger. In the measured cell, the relaxed fractional coordinates put every atom within 0.06 Å of its measured place.", "Measured: volume 38.62 Å³/atom (293 K, diffraction)."], "structure": {"cell": {"a": 12.407, "b": 12.407, "c": 24.315, "beta": 97.33}, "sites": [["Cs", "8f", 0.0823, 0.1874, 0.0793], ["Cs", "8f", 0.1678, 0.4374, 0.4209], ["Mn", "4e", 0, 0.0615, 0.25], ["Mn", "4e", 0, 0.5634, 0.25], ["Mn", "8f", 0.249, 0.1876, 0.75], ["In", "8f", 0.0316, 0.1875, 0.8765], ["In", "8f", 0.2182, 0.4375, 0.6229], ["Te", "8f", 0.075, 0.3123, 0.5509], ["Te", "8f", 0.0984, 0.4274, 0.1838], ["Te", "8f", 0.1189, 0.0522, 0.684], ["Te", "8f", 0.1315, 0.1975, 0.3162], ["Te", "8f", 0.1519, 0.323, 0.816], ["Te", "8f", 0.1745, 0.0628, 0.9491]], "relaxed_in": "r²SCAN+rVV10", "before_relaxation": {"source": "a measured one from the Crystallography Open Database", "space_group": "C2/c", "cell": {"a": 12.395, "b": 12.4, "c": 24.318, "beta": 97.31}, "sites": [["Cs", "8f", 0.0815, 0.1877, 0.0774], ["Cs", "8f", 0.1678, 0.4373, 0.4225], ["Mn", "4e", 0, 0.0584, 0.25], ["Mn", "4e", 0, 0.5616, 0.25], ["Mn", "8f", 0.2486, 0.185, 0.7501], ["In", "8f", 0.032, 0.1875, 0.8774], ["In", "8f", 0.2181, 0.4375, 0.6226], ["Te", "8f", 0.0755, 0.3127, 0.5521], ["Te", "8f", 0.0985, 0.4277, 0.1828], ["Te", "8f", 0.1182, 0.0526, 0.6826], ["Te", "8f", 0.1326, 0.1967, 0.3179], ["Te", "8f", 0.1516, 0.3221, 0.8181], ["Te", "8f", 0.1744, 0.0625, 0.948]]}}, "notes_on_the_results": {"notes": ["Through its 4 Te, each Mn shares corners with 4 Mn (Mn–Te–Mn 107 to 108°) and 4 In. Through its 4 Te, each In shares corners with 4 Mn and 2 In (In–Te–In 103°). That count leaves out Cs.", "The formation energy is relative to bcc Cs, antiferromagnetic δ-Mn (lower in r²SCAN+rVV10 than its usual form), fcc In and trigonal Te.", "The CsInTe₂ in the mixture lies 4 meV per atom below a measured form, which is in space group C2/c (COD 4336326).", "The MnTe in the mixture lies 12 meV per atom below its usual form, which is in space group P6_3/mmc (COD 1537607).", "The relaxed crystal is itself among the listed phases, one from the Materials Project, and the Materials Project or the COD lists a sample in its space group.", "The band gap is direct, at Γ.", "Its band edges weren't searched for again with spin–orbit coupling, so its gap with that may be too wide."], "on_the_method": {"known_error": "On compounds with a large volume per atom in our tests, it missed measured formation enthalpies by 0.06 eV per atom and volumes by 1.7% on average. Its competing phases and elements may have used any of our builds. Put on one zero, their energies agreed within 0.13 meV per atom in nine of ten, but about one magnetic run in fifty ended in another state."}}, "run_times": {"relaxation_and_ground_state": ["The learned potential PET-OMat, first guess at the structure, which DFT may not use (48 atoms): 12 s on 4 vCPUs (Intel Xeon).", "r²SCAN+rVV10 single point, 62 runs (spin-polarised): from 27 s (48 atoms, 9 k-points, light settings) to 3.0 min (96 atoms, 9 k-points, light settings) on 16 vCPUs, summing to 75 min.", "r²SCAN+rVV10 relaxation, 6 runs (48 atoms, spin-polarised): from 1.7 min (24 k-points, 2 steps) to 5.6 min (9 k-points, 6 steps) on 16 vCPUs (Intel Xeon), summing to 18 min.", "r²SCAN+rVV10 single point with band energies, 4 runs (48 atoms, spin-polarised): from 65 s (9 k-points, bands at 9 k-points) to 7.8 min (24 k-points, bands at 20 k-points) on 16 vCPUs, summing to 15 min.", "r²SCAN+rVV10+SOC single point with band energies (48 atoms, 9 k-points, bands at 9 k-points): 7.8 min on 16 vCPUs (Intel Xeon).", "Together these used 31 vCPU-hours."]}}